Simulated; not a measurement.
{"formula": "SrCuScTeSe2", "space_group": "Cmcm", "property": "effective masses", "method": {"name": "r²SCAN+rVV10 without spin–orbit coupling or phonons, as the bare bands' conductivity masses, averaged over each edge's carriers at 300 K", "program": "The DFT code and BoltzTraP2 26.3.1", "known_error": "In our tests against HSE06 with spin–orbit coupling, r²SCAN's mean masses were 8% off for the electrons of 12 semiconductors and 13% off for the holes of nine, which were mostly too light."}, "notes": ["A carrier's mass is the harmonic mean over directions.", "The distance to the next band is the least at one k-point, among the states within 0.1 eV of the edge.", "Spin–orbit coupling on its heavy atoms can change the masses markedly.", "Coordinates of k are in the reciprocal axes of the conventional cell.", "The remaining notes are on the crystal's structure and ground state.", "r²SCAN+rVV10 puts Cu's and Ag's filled d levels too high, so such a compound's gap is typically 0.6 to 1.1 eV too narrow, and can close.", "With spin–orbit coupling a gap in r²SCAN+rVV10 is usually too narrow, so it needn't be nearer the real one than the gap without."], "values": {"electron_mass_mₑ": 0.83, "electron_masses_by_direction_mₑ": {"along a": 0.4, "along c": 1.6, "along b": 2.1}, "electron_density_of_states_mass_mₑ": 1.1, "effective_density_of_conduction_states_at_300_K_per_cm3": 2.9e+19, "conduction_bottom_at": "zone-boundary point k = (0, 1, 0)", "distance_to_the_next_conduction_band_eV": 0.1, "hole_mass_mₑ": 0.44, "hole_masses_by_direction_mₑ": {"along a": 0.19, "along c": 0.7, "along b": 6.7}, "hole_density_of_states_mass_mₑ": 0.81, "effective_density_of_valence_states_at_300_K_per_cm3": 1.8e+19, "valence_top_at": "Γ", "distance_to_the_next_valence_band_eV": 0.11}, "structure": {"cell": {"a": 4.031, "b": 13.808, "c": 10.634}, "sites": [["Sr", "4c", 0, 0.2247, 0.25], ["Cu", "4c", 0, 0.5288, 0.25], ["Sc", "4a", 0, 0, 0], ["Te", "4c", 0, 0.9123, 0.25], ["Se", "8f", 0, 0.3724, 0.5618]], "relaxed_in": "r²SCAN+rVV10", "starting_structure": "a calculated one from the Open Quantum Materials Database"}, "ground_state": {"method": "r²SCAN+rVV10", "program": "dft", "energy_above_hull_meV_per_atom": 51, "magnetic_order": "none"}, "run_times": {"this_property": ["r²SCAN+rVV10 single point with band energies, 6 runs (12 atoms, 96 k-points): from 15 s (bands at 125 k-points) to 31 s (bands at 320 k-points) on 16 vCPUs, summing to 2.3 min.", "BoltzTraP2, band interpolation and Boltzmann transport (12 atoms, 4 bands, 643 irreducible k-points): 14 s on 4 vCPUs (Intel Xeon).", "Together these used 37 vCPU-minutes."]}}